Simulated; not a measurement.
{"formula": "YBiV2O8", "space_group": "I-4m2", "property": "large polarons", "method": {"name": "r²SCAN, by Fröhlich's model and Feynman's solution of it, from the band masses, the Born charges and the vibrations at Γ", "program": "dft", "known_error": "In our tests on six simple semiconductors and halides, the electrons' coupling lay within 20% of the value that follows from measurements in five (listed by Devreese, arXiv:cond-mat/0004497) and was half of it in CuCl (whose measured phonon we took from memory), and holes, edges of d or f bands and compounds of Pb, Bi or Po weren't tested."}, "notes": ["Spin–orbit coupling is left out. Where an edge is made of the levels of Bi, other than s levels, it can change that carrier's mass severalfold, and the other values change with the mass.", "Masses are in electron masses, at the polar phonons' energy from each band edge, and α is the Fröhlich coupling. The model leaves out short-range forces, which can trap a carrier whatever its α.", "Here k is in the reciprocal vectors of the cell that is given."], "structure": {"cell": {"a": 7.219, "c": 6.362}, "sites": [["Y", "2a", 0, 0, 0], ["Bi", "2c", 0, 0.5, 0.25], ["V", "2b", 0, 0, 0.5], ["V", "2d", 0, 0.5, 0.75], ["O", "8i", 0.1795, 0, 0.6749], ["O", "8i", 0.3148, 0, 0.0816]], "relaxed_in": "r²SCAN", "starting_structure": "a calculated one from the Materials Project"}, "values": {"electron_frohlich_coupling": 3.72, "electron_polaron_binding_meV": 203, "electron_polaron_mass_m_e": 3.7, "hole_frohlich_coupling": 3.5, "hole_polaron_binding_meV": 190, "hole_polaron_mass_m_e": 3.0, "mean_longitudinal_polar_phonon_meV": 52}, "ground_state": {"method": "r²SCAN", "program": "dft", "energy_above_hull_meV_per_atom": 5, "magnetic_order": "none"}, "notes_on_the_results": {"notes": ["ε∞ is 4.66 and ε₀ is 22.4, and 1/ε∞ − 1/ε₀, as a mean over directions, is 0.170. The longitudinal polar modes that screen most lie between 25 and 116 meV. One mean stands for them only roughly.", "Electrons, at Γ: the conductivity mass is 1.6, and α uses ⟨√m⟩² = 1.6. Summed over the polar modes, α is 3.72, and with a mean phonon of 52 meV the length √(ħ/2mω) is 6.8 Å. The polaron is bound by 203 meV, and its mass is 3.7. Another valley at a point near k = (0, 0, 0.55), 0.15 eV further from the gap, is left out.", "Holes, at the zone-boundary point k = (0.5, 0.5, 0.5): the conductivity mass is 1.4, and α uses ⟨√m⟩² = 1.4. Summed over the polar modes, α is 3.50, and with a mean phonon of 52 meV the length √(ħ/2mω) is 7.2 Å. The polaron is bound by 190 meV, and its mass is 3.0.", "The remaining notes are on the crystal's structure and ground state.", "Without spin–orbit coupling, a wide gap in r²SCAN of an oxide of Bi is typically within about 10% of the measured edge of absorption."]}, "run_times": {"this_property": ["r²SCAN DFPT Γ-point phonons, permittivity and Born charges with their ground state (12 atoms, 4×4×4 k-mesh, further k-points of its own for the field's response): 25 s on 16 vCPUs (AMD EPYC).", "r²SCAN single point with band energies, 5 runs (12 atoms, 4×4×4 k-mesh): from 6 s (bands at 5 k-points) to 16 s (bands at 49 k-points) on 4 vCPUs (AMD EPYC), summing to 55 s.", "Together these used 10 vCPU-minutes."]}}